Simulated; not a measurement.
{"formula": "VPd5Cu2", "space_group": "I4/mmm", "property": "electric field gradients and quadrupole couplings", "method": {"name": "r²SCAN", "program": "our DFT code", "known_error": "These runs use our DFT code's usual PAW data, as the ground state did."}, "notes": ["The gradients are for atoms at rest. Vzz is the tensor's principal value of largest size. A coupling is the size of eQVzz/h, for the isotope's tabulated quadrupole moment Q (Stone, IAEA, INDC(NDS)-0833, 2021). A site's number counts its element's sites in the structure's order.", "The gradients are those of the magnetic state, whose order, uneven filling of the orbitals or slight distortion can give a site a gradient or an asymmetry that the structure's symmetry forbids. Where it makes a site's atoms differ, the largest is given. An NQR line leaves out the hyperfine field of that order, which would split it.", "The remaining notes are on the crystal's structure and ground state.", "r²SCAN can give a metal moments that are too large, or that the real one lacks, and can choose the wrong order."], "caution": "Some of these results are doubtful; see the notes after them.", "structure": {"cell": {"a": 3.925, "c": 14.435}, "sites": [["V", "2a", 0, 0, 0], ["Pd", "2b", 0, 0, 0.5], ["Pd", "8g", 0, 0.5, 0.1303], ["Cu", "4e", 0, 0, 0.2505]], "relaxed_in": "r²SCAN", "starting_structure": "a guess, made by putting other elements into a known structure and scaling its cell"}, "values": {"sites": {"V": {"Vzz_1e21_V_per_m2": -2.35, "asymmetry": 0.03, "isotope": "51V", "quadrupole_coupling_size_MHz": 2.96, "highest_NQR_line_MHz": 0.634}, "Pd1": {"Vzz_1e21_V_per_m2": -7.91, "asymmetry": 0.01, "isotope": "105Pd", "quadrupole_coupling_size_MHz": 126, "highest_NQR_line_MHz": 37.9}, "Pd2": {"Vzz_1e21_V_per_m2": -5.01, "asymmetry": 0.56, "isotope": "105Pd", "quadrupole_coupling_size_MHz": 80.0, "highest_NQR_line_MHz": 22.8}, "Cu": {"Vzz_1e21_V_per_m2": -0.32, "asymmetry": 0.36, "Vzz_axis": "along c", "isotope": "63Cu", "quadrupole_coupling_size_MHz": 1.7, "highest_NQR_line_MHz": 0.866}}}, "ground_state": {"method": "r²SCAN", "program": "our DFT code", "energy_above_hull_meV_per_atom": 0, "magnetic_order": "antiferromagnetic"}, "notes_on_the_results": {"notes": ["The gradient at Pd1 and Pd2 is what is left of large parts that cancel. In our repeats of gradients over 0.3 × 10²¹ V/m² that passed our other checks, our DFT code's and VASP's sizes differed by over a quarter at 3 of 36 sites of Pd.", "At V, Pd1 and Pd2, a coarser mesh of k-points may change the gradient by up to a quarter, or by 0.04 × 10²¹ V/m² where it is small."]}, "run_times": {"this_property": ["Our DFT code, r²SCAN single point with electric field gradients, 3 runs (16 atoms, 864 k-points, spin-polarised): 4.0 to 7.1 min each on 16 vCPUs (Intel Xeon), summing to 16 min.", "Our DFT code, r²SCAN search for the lowest filling of the orbitals with electric field gradients (16 atoms, 864 k-points, spin-polarised): 5.9 min on 16 vCPUs (Intel Xeon).", "Our DFT code, r²SCAN single point with electric field gradients on a coarser k-mesh as a check, 3 runs (16 atoms, 400 k-points, spin-polarised): 3.0 to 3.5 min each on 16 vCPUs (Intel Xeon), summing to 9.7 min.", "Our DFT code, r²SCAN search for the lowest filling of the orbitals with electric field gradients on a coarser k-mesh as a check (16 atoms, 400 k-points, spin-polarised): 4.4 min on 16 vCPUs (Intel Xeon).", "Together these used 9.6 vCPU-hours."]}}